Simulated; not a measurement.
{"formula": "CuScTe2", "space_group": "C2/m", "property": "dielectric response", "method": {"name": "r²SCAN perturbation theory for the field, and r²SCAN+rVV10 finite displacements for the vibrations, at 0 K", "program": "dft"}, "notes": ["Our six compounds of Cu had electronic permittivities 15 to 38% too high.", "The indices and the reflectance, at normal incidence, hold well below the gap and above the vibrations, and the polarisability is by Clausius and Mossotti's relation. A single permittivity is a mean over directions, and the single index and the reflectance follow from the mean electronic permittivity. The principal indices are listed lowest first, and the birefringence is their spread.", "Tensors have x along a and y in the plane of a and b, and a Born tensor is that of the atom at its site's listed position, with a row for each direction of the field. An element's sites are numbered in the structure's order.", "The listed frequencies are harmonic, at Γ and transverse, with each degenerate set given once. Stability away from Γ wasn't calculated.", "The remaining notes are on the crystal's structure and ground state.", "The ground state's two gaps alone don't show whether spin–orbit coupling has inverted the bands.", "r²SCAN+rVV10 puts Cu's and Ag's filled d levels too high, so such a compound's gap is typically 0.6 to 1.1 eV too narrow, and can close.", "With spin–orbit coupling a gap in r²SCAN+rVV10 is usually too narrow, unless the bands are inverted, so it needn't be nearer the real one than the gap without."], "caution": "Some of these results are doubtful; see the notes after them.", "values": {"static_permittivity": 21.1, "electronic_permittivity": 13.8, "ionic_permittivity": 7.21, "refractive_index": 3.72, "principal_refractive_indices": [3.666, 3.741, 3.756], "birefringence": 0.09, "reflectance_below_the_gap": 0.332, "electronic_polarisability_Å3_per_formula_unit": 19.4, "static_permittivity_tensor": [[17.6, 0, -3.1], [0, 22.8, 0], [-3.1, 0, 22.8]], "electronic_permittivity_tensor": [[13.5, 0, -0.1], [0, 14.0, 0], [-0.1, 0, 14.1]], "born_charges_e": [{"site": "Cu", "mean": 0.86, "tensor": [[0.95, 0, 0.18], [0, 0.71, 0], [0.06, 0, 0.91]]}, {"site": "Sc", "mean": 3.84, "tensor": [[3.02, 0, -0.63], [0, 4.41, 0], [-0.65, 0, 4.09]]}, {"site": "Te1", "mean": -2.44, "tensor": [[-2.0, 0, 0.23], [0, -2.24, 0], [-0.15, 0, -3.09]]}, {"site": "Te2", "mean": -2.25, "tensor": [[-1.97, 0, 0.22], [0, -2.89, 0], [0.74, 0, -1.91]]}], "infrared_active_frequencies_cm-1": [77, 86, 124, 144, 149, 171, 176, 182, 237], "permittivity_that_each_adds": [0.0, 0.63, 0.39, 0.04, 0.16, 0.33, 2.78, 2.3, 0.57], "other_optical_frequencies_cm-1": [52, 58, 73, 74, 103, 119, 155, 156, 170, 173, 178, 232], "highest_polar_longitudinal_frequency_cm-1": 253}, "structure": {"cell": {"a": 15.099, "b": 4.141, "c": 7.174, "beta": 116.93}, "sites": [["Cu", "4i", 0.0642, 0, 0.4122], ["Sc", "4i", 0.2606, 0, 0.2764], ["Te", "4i", 0.1276, 0, 0.8107], ["Te", "4i", 0.3795, 0, 0.7236]], "relaxed_in": "r²SCAN+rVV10", "starting_structure": "a calculated one, made by putting other elements into a structure from the Materials Project or the Crystallography Open Database and relaxing it with the learned potential PET-OMat"}, "ground_state": {"method": "r²SCAN+rVV10", "program": "dft", "energy_above_hull_meV_per_atom": 14, "magnetic_order": "none"}, "notes_on_the_results": {"notes": ["The least direct gap is only 0.44 eV in r²SCAN+rVV10, whose gaps are usually too narrow, so the electronic permittivity and the figures that grow with it may be too large. In our tests r²SCAN's ε∞ was 7% above measurement in GaAs, but 29% in Cu₂O, whose band edge has d states.", "Of the 7.21 that the ions add to the mean permittivity, 2.78 comes from the vibration at 176 cm⁻¹ (kinetic energy 68% Sc and 26% Te), 2.30 from that at 182 cm⁻¹ (52% Sc, 30% Te and 18% Cu) and 0.63 from that at 86 cm⁻¹ (70% Te and 26% Cu). The polar vibrations' mean frequency, weighted by what each adds and taken over inverse squares, is 155 cm⁻¹.", "The lowest optical vibration's kinetic energy is 67% Te and 25% Cu, and the highest one's 87% Sc and 13% Te.", "Spin–orbit coupling more than halves the gap in r²SCAN+rVV10, so these values, which leave it out, may be far off.", "With so narrow a gap the electronic permittivity can be far off.", "The structure's symmetry forbids piezoelectricity.", "The remaining notes are on the crystal's structure and ground state.", "Another structure of this formula, one built by analogy with a form of AgScS₂, in space group R3m, lies 6 meV per atom below the crystal."], "on_the_method": {"known_error": "In our tests against measurements, in r²SCAN, electronic permittivities over 5, in transition metals' compounds, were typically 16% too high (12 crystals), and static ones from 20 to 40 were 16% off (20, mostly measured at room temperature)."}}, "run_times": {"this_property": ["r²SCAN+rVV10 finite-difference Γ-point phonons with their ground state (8 atoms, 192 k-points): 1.9 min on 16 vCPUs (Intel Xeon).", "r²SCAN DFPT permittivity and Born charges with their ground state (8 atoms, 192 k-points, 972-point k-mesh for the density and further k-points of its own for the field's response): 2.3 min on 16 vCPUs (Intel Xeon).", "Together these used 68 vCPU-minutes."]}}